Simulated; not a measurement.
{"formula": "Ti4O7", "space_group": "P1", "property": "the paramagnet's gap, local moments and mass enhancement, from its d electrons' repulsion", "method": {"name": "DFT+DMFT, starting from the crystal as relaxed in r²SCAN+U (U = 1.4 eV on Ti)", "program": "w2dynamics 1.1.5; Quantum ESPRESSO 7.5; TRIQS 4.0.2", "settings": {"double_counting": "following", "bands": "pbesol", "kelvin": 600, "anion_u": true}, "run_in": "PBEsol+DMFT at 600 K", "in_general": "Dynamical mean-field theory solves open d shells' density–density repulsion by quantum Monte Carlo, without magnetic order, spin–orbit coupling or correlations between atoms. It starts from DFT, with a fixed U lowering anions' p levels. U is from linear response (±0.5 eV), and J 70% of the atom's. Gaps are mostly within 1 eV of measurement (Fe₂O₃'s is nearly doubled), γ within about threefold. Some Mott insulators stay metallic. This calculation starts from PBEsol's bands. In our tests its gaps on r²SCAN's and PBEsol's bands differed by up to about 0.8 eV, either way. On r²SCAN's its γ was lower in 9 of 10 metals, typically by 15%, and so further below measurement in 8. On r²SCAN's bands over a third of the high-spin oxides of Mn, Fe and Co didn't settle, and so got no values. On PBEsol's, the fluoride MnF₂'s gap is 2 to 4 eV too narrow. Quantum ESPRESSO gives the bands and U. TRIQS gives the orbitals and lattice sums, and w2dynamics the Monte Carlo, which TRIQS repeats. Our own scripts run the loop, fit the self-energy, and derive gaps, masses and γ."}, "values": {"paramagnet's_state_by_DMFT_(insulator_semimetal_bad_metal_damped_metal_or_Fermi_liquid)": null, "paramagnet's_gap_by_DMFT_in_eV": null, "magnetic_ions'_share_of_the_states_at_the_poorer_edge_of_the_gap_by_DMFT_taken_as_0_if_there_is_no_gap_or_a_wide_band_sets_it_in_%": null, "mass_enhancement_by_DMFT": null, "electronic_heat_capacity_coefficient_γ_by_DMFT_per_formula_unit_in_mJ/(mol_K²)": null, "paramagnet's_largest_lasting_local_moment_along_one_axis_by_DMFT_in_μB": null, "largest_instantaneous_local_moment_along_one_axis_by_DMFT_in_μB": null}, "structure": {"cell": {"a": 5.651, "b": 6.948, "c": 7.138, "alpha": 63.92, "beta": 71.25, "gamma": 75.47}, "sites": [["Ti", "1a", 0, 0, 0], ["Ti", "1a", 0.0019, 0.9982, 0.5052], ["Ti", "1a", 0.4323, 0.7323, 0.3201], ["Ti", "1a", 0.4498, 0.7482, 0.8139], ["Ti", "1a", 0.5157, 0.2787, 0.6556], ["Ti", "1a", 0.5365, 0.2651, 0.1543], ["Ti", "1a", 0.8978, 0.4734, 0.6713], ["Ti", "1a", 0.9143, 0.467, 0.1715], ["O", "1a", 0.0903, 0.701, 0.4903], ["O", "1a", 0.1259, 0.8873, 0.7602], ["O", "1a", 0.176, 0.2583, 0.7915], ["O", "1a", 0.2561, 0.4642, 0.0498], ["O", "1a", 0.3323, 0.8284, 0.0657], ["O", "1a", 0.3738, 0.0242, 0.3201], ["O", "1a", 0.5115, 0.4273, 0.3369], ["O", "1a", 0.5412, 0.5962, 0.6147], ["O", "1a", 0.6303, 0.9782, 0.6531], ["O", "1a", 0.6876, 0.2038, 0.8976], ["O", "1a", 0.7431, 0.5399, 0.9384], ["O", "1a", 0.802, 0.7434, 0.1792], ["O", "1a", 0.8828, 0.1532, 0.2176], ["O", "1a", 0.9146, 0.3208, 0.4752]], "relaxed_in": "r²SCAN+U (U = 1.4 eV on Ti)", "starting_structure": "a measured one from the Crystallography Open Database"}, "notes_on_the_results": {"notes": ["DFT+DMFT of the paramagnet at 600 K, by w2dynamics and TRIQS on Quantum ESPRESSO's PBEsol bands without spin. The p levels are lowered by a fixed U, from linear response in other compounds: 8 eV on O. The d shells have U from linear response and J at 70% of the free atom's: 5.4 and 0.57 eV for Ti1; 5.3 and 0.57 eV for Ti2; 5.2 and 0.57 eV for Ti3; 5.1 and 0.57 eV for Ti4; 5.3 and 0.57 eV for Ti5; 5.1 and 0.57 eV for Ti6; 5.3 and 0.57 eV for Ti7; 5.0 and 0.57 eV for Ti8. A first loop didn't settle, and this is a second with other random numbers.", "The loop did not settle: its occupations or self-energy were still changing after 48 iterations. That happens close to a Mott transition or a change of spin state, and in a lightly doped Mott insulator. The state and numbers below are only those of its last iterations, and don't count as results.", "The paramagnet is an insulator, with a gap of 0.6 eV, where the bands have none. In their nearest 0.5 eV, the main bodies of states are 25% Ti1 d, 14% Ti2 d, 1% Ti3 d, 2% Ti4 d, 21% Ti5 d, 1% Ti6 d, 24% Ti7 d and 1% Ti8 d on the filled side and 18% Ti1 d, 23% Ti2 d, 5% Ti3 d, 5% Ti4 d, 14% Ti5 d, 4% Ti6 d, 18% Ti7 d and 5% Ti8 d on the empty one.", "Ti1's d shell holds 1.92 electrons with its share of the bonds (1.87 in the bands), and that number fluctuates by ±0.81. Electrons in each orbital, lowest level first: t₂g 0.78; t₂g 0.32; t₂g 0.20; eg 0.32; eg 0.30.", "Ti1's moment is 1.35 μB at any instant, as a root mean square along one axis, and 0.92 μB of that lasts rather than being screened. Its d states peak at about −6.3, −0.6, +1.3 and +3.3 eV from the middle of the gap.", "Ti2's d shell holds 1.95 electrons with its share of the bonds (1.88 in the bands), and that number fluctuates by ±0.81. Electrons in each orbital, lowest level first: t₂g 0.92; t₂g 0.22; t₂g 0.19; eg 0.28; eg 0.34.", "Ti2's moment is 1.36 μB at any instant, as a root mean square along one axis, and 0.93 μB of that lasts rather than being screened. Its d states peak at about −6.5, −0.7, +0.6, +1.5 and +3.1 eV from the middle of the gap.", "Ti3's d shell holds 1.28 electrons with its share of the bonds (1.84 in the bands), and that number fluctuates by ±0.88. Electrons in each orbital, lowest level first: t₂g 0.19; t₂g 0.20; t₂g 0.20; eg 0.36; eg 0.34.", "Ti3's moment is 1.08 μB at any instant, as a root mean square along one axis, and 0.00 μB of that lasts rather than being screened. Its d states peak at about −6.6, +1.3 and +4.2 eV from the middle of the gap.", "Ti4's d shell holds 1.33 electrons with its share of the bonds (1.85 in the bands), and that number fluctuates by ±0.88. Electrons in each orbital, lowest level first: t₂g 0.21; t₂g 0.21; t₂g 0.22; eg 0.35; eg 0.34.", "Ti4's moment is 1.10 μB at any instant, as a root mean square along one axis, and 0.02 μB of that lasts rather than being screened. Its d states peak at about −6.5, +1.3 and +3.8 eV from the middle of the gap.", "Ti5's d shell holds 2.00 electrons with its share of the bonds (1.90 in the bands), and that number fluctuates by ±0.82. Electrons in each orbital, lowest level first (x lies along a, and z at right angles to a and b): t₂g (dyz) 0.96; t₂g 0.21; t₂g 0.22; eg 0.28; eg 0.32.", "Ti5's moment is 1.38 μB at any instant, as a root mean square along one axis, and 0.94 μB of that lasts rather than being screened. Its d states peak at about −6.4, −0.6, +1.4 and +3.0 eV from the middle of the gap.", "Ti6's d shell holds 1.31 electrons with its share of the bonds (1.85 in the bands), and that number fluctuates by ±0.88. Electrons in each orbital, lowest level first: t₂g 0.19; t₂g 0.22; t₂g 0.23; eg 0.34; eg 0.34.", "Ti6's moment is 1.09 μB at any instant, as a root mean square along one axis, and 0.02 μB of that lasts rather than being screened. Its d states peak at about −6.4, +1.3 and +3.7 eV from the middle of the gap.", "Ti7's d shell holds 1.97 electrons with its share of the bonds (1.91 in the bands), and that number fluctuates by ±0.83. Electrons in each orbital: t₂g 0.93; t₂g 0.22; t₂g 0.21; eg 0.29; eg 0.32.", "Ti7's moment is 1.36 μB at any instant, as a root mean square along one axis, and 0.90 μB of that lasts rather than being screened. Its d states peak at about −6.4, −0.4, +1.3 and +3.3 eV from the middle of the gap.", "Ti8's d shell holds 1.34 electrons with its share of the bonds (1.83 in the bands), and that number fluctuates by ±0.89. Electrons in each orbital, lowest level first (x lies along a, and z at right angles to a and b): dyz 0.19; mixed 0.22; mixed 0.24; mixed 0.34; mixed 0.35.", "Ti8's moment is 1.11 μB at any instant, as a root mean square along one axis, and 0.00 μB of that lasts rather than being screened. Its d states peak at about −6.3, +1.3 and +3.4 eV from the middle of the gap. Peaks that lie over 1 eV away are rough, and may merge. A broad band may give none, though it holds many states. The gap is found from a self-energy that is continued from imaginary frequencies, so gaps that differ by under about 0.4 eV may differ only by noise."]}, "run_times": {"this_calculation": ["Quantum ESPRESSO, DFPT@PBEsol linear-response Hubbard U with its ground state (22 atoms, 8 perturbed atoms, coarse k- and q-meshes): 2.0 h on 16 vCPUs (Intel Xeon)."]}}